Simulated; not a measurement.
{"formula": "VOs", "space_group": "Pm-3m", "property": "orbital make-up of the electronic states", "method": {"name": "r²SCAN, with Löwdin's projections of the states", "program": "our DFT code", "known_error": "In our tests on 61 crystals, our DFT code and VASP agreed within 0.05 eV on a centre and 1 point on a share nine times in ten, but another choice of orbitals often changes a share by 10 to 60% of itself, and typically moves a centre by 0.1 eV, or by 0.3 for an early metal's d and 0.7 for a metal's p."}, "notes": ["Our DFT code projects the states on free atoms' orbitals, made orthogonal by Löwdin's method, and our own script averages over energy, so counts and shares are approximate.", "A shell's centre is the mean energy of the middle 80% of its filled states, over all its element's atoms, and its marks are the means around their 10% and 90% points. Its count includes its share of the bonds, so a formally empty shell has one too.", "Energies are from the Fermi level, and states are counted down to −12 eV, or −17 for V 3d. A shell may have gaps between its marks, so its centre is a mean and needn't be a level. Weight in a distant band can pull a mark far out, and the centre too.", "Densities of states are of both spins, and are converged to about 5%, except beside narrow peaks and in dips. Those at the Fermi level are averaged over about 0.1 eV, so beside a steep edge they take in its tail.", "The rest of the states lies in shells that aren't named, such as most elements' outer s, or in no orbital, as between the atoms. Most metals' empty p shells aren't projected on, so their neighbours' counts and shares take in part of that weight.", "These states are calculated without spin–orbit coupling, which would split Os 5d.", "The remaining notes are on the crystal's structure and ground state.", "r²SCAN can give a metal moments that are too large, or that the real one lacks, and can choose the wrong order."], "structure": {"cell": {"a": 3.009}, "sites": [["V", "1a", 0, 0, 0], ["Os", "1b", 0.5, 0.5, 0.5]], "relaxed_in": "r²SCAN", "starting_structure": "a calculated one from the Materials Project"}, "values": {"filled_shells": {"V 3d": {"electrons_per_atom": 3.8, "centre_eV": -3.02, "lower_mark_eV": -5.6, "upper_mark_eV": -0.4}, "Os 5d": {"electrons_per_atom": 7.0, "centre_eV": -3.92, "lower_mark_eV": -5.8, "upper_mark_eV": -1.9}}, "states_at_the_fermi_level_per_eV_per_atom": 0.76, "mean_states_per_eV_per_atom_in_ranges_from_the_fermi_level": {"−1.5 to 0 eV": 0.47, "−0.3 to 0 eV": 0.72, "0 to 0.3 eV": 0.96, "0 to 1.5 eV": 1.69}, "shares_at_the_fermi_level_percent": {"V 3d": 68, "Os 5d": 29, "the rest": 3}, "states_at_the_fermi_level_per_eV_per_atom_of_its_element": {"V 3d": 1.03, "Os 5d": 0.44}}, "ground_state": {"method": "r²SCAN", "program": "our DFT code", "energy_above_hull_meV_per_atom": 13, "magnetic_order": "ferromagnetic"}, "notes_on_the_results": {"notes": ["Within 1.5 eV of the Fermi level the density of states, per eV and atom and averaged over about 0.1 eV, is highest (2.60) at +1.20 eV. Within 1.5 eV of the Fermi level it is lowest (0.23) at −1.10 eV."]}, "run_times": {"this_property": ["Our DFT code, r²SCAN single point with density of states (2 atoms, 12×12×12 k-mesh, 22×22×22 k-mesh for the density of states, spin-polarised): 13 s on 4 vCPUs (AMD EPYC)."]}}